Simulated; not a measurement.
{"formula": "BeSiAsP", "space_group": "Cc", "property": "point defect", "of": {"defect": "As vacancy"}, "method": {"name": "r²SCAN supercell at one k-point, searched from several starting structures in PBEsol, corrected for its size, and set against HSE06's band edges", "program": "VASP 6.6.1, with our DFT code for the band edges and the permittivity, and pydefect 0.10.1 for the correction", "known_error": "Seven anion vacancies' levels were 0.6 eV from measured ones on average; formation energies were 0.5 eV off for Schottky and Frenkel pairs, nearly all in halides, and a like calculation of neutral oxygen vacancies was 0.8 eV off."}, "notes": ["Charges from +3 to −1 were calculated, in a supercell of 48 atoms whose images lie 9.8 Å apart. There, at one mean-value k-point, away from Γ, VASP relaxed twelve defect structures with PBEsol, and then, with r²SCAN, the best at each charge that the defect held. A relaxation stops, often at its first step in the second functional, once it is predicted to gain under 4 meV more in the first or 8 meV in the second, and that gain is counted. One that runs out of steps may have up to 50 meV left. The size correction (after Kumagai and Oba) uses a static permittivity of 10.1 to 10.5 by axis.", "The remaining notes are on the crystal's structure and ground state.", "The gap in r²SCAN is typically 20 to 30% too narrow, by our tests."], "structure": {"cell": {"a": 7.39, "b": 7.39, "c": 6.372, "beta": 125.22}, "sites": [["Be", "4a", 0, 0.133, 0], ["Si", "4a", 0.0134, 0.3807, 0.4999], ["As", "4a", 0.1241, 0.1164, 0.7501], ["P", "4a", 0.1392, 0.3685, 0.2499]], "relaxed_in": "r²SCAN", "starting_structure": "a calculated one from the Open Quantum Materials Database"}, "values": {"host_band_gap_eV": 1.71, "stable_charges": [1, 0, -1], "transition_levels": [{"charges": "+1/0", "above_valence_band_eV": 0.82, "below_conduction_band_eV": 0.89}, {"charges": "0/-1", "above_valence_band_eV": 1.51, "below_conduction_band_eV": 0.2}], "formation_energy_with_fermi_level_at_valence_band_top_eV": {"+1": 1.93, "0": 2.75, "-1": 4.26}, "formation_energy_with_fermi_level_in_mid_gap_eV": 2.75, "growth_for_these_energies": {"favours_the_defect": "most", "chemical_potentials_from_elements_at_0_K_eV": {"As": -0.59}, "in_equilibrium_with": ["elemental Be", "elemental Si", "solid BeSiP₂ from the Materials Project"]}, "opposite_growth": {"chemical_potentials_from_elements_at_0_K_eV": {"As": 0.0}, "in_equilibrium_with": ["elemental As"], "adds_to_formation_energy_eV": 0.59}, "unpaired_electrons": {"+1": 0, "0": 1, "-1": 0}, "capture_of_a_carrier": {"charge_before": 1, "captures": "electron", "zero_phonon_line_eV": 0.89, "relaxation_energy_eV": 0.24, "mean_phonon_energy_meV": 35, "huang_rhys_factor": 6.8, "classical_barrier_to_nonradiative_capture_eV": 0.44, "emission_peak_if_radiative_eV": 0.65, "emission_width_at_300_K_eV": 0.28}}, "ground_state": {"method": "r²SCAN", "program": "our DFT code", "energy_above_hull_meV_per_atom": 4, "magnetic_order": "none"}, "notes_on_the_results": {"notes": ["Aligned by the mean electrostatic potential, HSE06's valence-band top lies 0.28 eV below r²SCAN's, and its conduction-band bottom 0.08 eV above r²SCAN's, whose gap is 1.35 eV with the supercell's settings. Unless it is said below, a deep level stays put while those edges move, so its depth changes by that edge's shift.", "At a charge of +1, its 2 nearest Be (at first 2.25 Å away) move about 0.35 Å outwards, and its 2 nearest Si (at first 2.35 Å away) move about 0.2 Å inwards. At a charge of 0, with one unpaired electron and 57% of the atoms' spin on two Si, its 2 nearest Be (at first 2.25 Å away) move about 0.3 Å outwards, and its 2 nearest Si (at first 2.35 Å away) move about 0.2 Å inwards. At a charge of −1, its 2 nearest Be (at first 2.25 Å away) move about 0.15 Å outwards, and its 2 nearest Si (at first 2.35 Å away) move about 0.3 Å inwards.", "These energies put the crystal 4 meV per atom above its competing phases of other formulas, which is within the functional's error, so it is taken as level with them, which narrows the chemical potentials' range or fixes them.", "At a charge of +1 the defect can capture an electron from the conduction-band bottom, which frees 0.89 eV. The atoms then move, by 2.2 amu^½ Å in mass-weighted distance, and give 0.24 eV to phonons, so the emission peaks at 0.65 eV. Of that relaxation, 0.02 eV is the correction for the cell's size, mostly for the ions' polarisation beyond it. The motion and its forces are only those within the cell. By the forces that set off that motion, the phonons' mean energy is 35 meV, and so the Huang–Rhys factor is 6.8. That makes the band 0.22 eV wide at half its height in the cold, and 0.28 eV at 300 K. The two states' parabolas cross 0.44 eV up, which is the classical barrier to capture without light. Any error in HSE06's gap passes into these energies. Stiff modes rule the phonons' mean energy, so the Huang–Rhys factor is a lower bound. In our tests in GaN, this method's emission peaks were 0.15 to 0.9 eV too low."]}, "run_times": {"this_property": ["Our DFT code, r²SCAN single point (8 atoms, 75 k-points): 9 s on 4 vCPUs (AMD EPYC).", "Our DFT code, HSE06 single point with band energies, 2 runs (8 atoms, 5×5×5 k-mesh): 47 s (bands at 1 k-point) and 58 s (bands at 2 k-points) on 16 vCPUs (AMD EPYC).", "Our DFT code, r²SCAN single point with band energies (8 atoms, 128 k-points, bands at 4 k-points): 12 s on 4 vCPUs (AMD EPYC).", "Our DFT code, r²SCAN DFPT Γ-point phonons, permittivity and Born charges with their ground state (8 atoms, 147 k-points, 686-point k-mesh for the density and further k-points of its own for the field's response): 75 s on 16 vCPUs (AMD EPYC).", "pydefect, finite-size charge corrections, 12 runs: 2 to 3 s each on 4 vCPUs, summing to 26 s.", "Its runs, timed or not, include those on the perfect crystal, and any on an element, but not those behind its hull of competing phases."]}}